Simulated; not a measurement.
{"formula": "Ca2Pb3SnTe6", "space_group": "C2/m", "property": "Bader charges", "method": {"name": "r²SCAN+rVV10, with Bader's analysis of the density", "program": "our DFT code", "known_error": "In our tests on over 100 crystals, our DFT code's and VASP's mean charges of an element differed by 0.01 e in the median, and by about 0.3 e at most, in perchlorates, where our DFT code's match a calculation with all the electrons."}, "notes": ["Sites are numbered by element in the order of the structure's list, and are given only where an element's atoms differ by 0.05 e or more.", "A Bader charge is not an oxidation state: in a salt it's usually smaller, and in an alloy it also counts how the atoms share the space.", "Our own script averages the atoms' charges, and gives any maximum of the density on a bond between two like atoms of a non-metal or metalloid to those atoms.", "The values leave out spin–orbit coupling.", "The remaining notes are on the crystal's structure and ground state.", "The ground state's two gaps alone don't show whether spin–orbit coupling has inverted the bands.", "Without spin–orbit coupling, the gap in r²SCAN+rVV10 of a compound of Pb, Bi or Po can be far wider than the real one, as it is in PbTe and Bi₂Te₃.", "With spin–orbit coupling a gap in r²SCAN+rVV10 is usually too narrow, unless the bands are inverted, so it needn't be nearer the real one than the gap without."], "values": {"mean_charges_e": {"Ca": 1.46, "Pb": 0.8, "Sn": 0.74, "Te": -1.01}, "charges_of_unlike_sites_e": {"Te1": -1.01, "Te2": -1.15, "Te3": -0.87}, "mean_basin_volumes_Å3": {"Ca": 15.0, "Pb": 27.4, "Sn": 25.8, "Te": 43.4}}, "structure": {"cell": {"a": 19.834, "b": 4.537, "c": 9.111, "beta": 103.45}, "sites": [["Ca", "4i", 0.333, 0, 0.1656], ["Pb", "2a", 0, 0, 0], ["Pb", "4i", 0.333, 0, 0.6658], ["Sn", "2c", 0, 0, 0.5], ["Te", "4i", 0.1645, 0, 0.5885], ["Te", "4i", 0.1683, 0, 0.0796], ["Te", "4i", 0.498, 0, 0.2545]], "relaxed_in": "r²SCAN+rVV10", "starting_structure": "a calculated one from the Alexandria database"}, "ground_state": {"method": "r²SCAN+rVV10", "program": "our DFT code", "energy_above_hull_meV_per_atom": 19, "magnetic_order": "none"}, "run_times": {"this_property": ["Our DFT code, r²SCAN+rVV10 single point with Bader charges (12 atoms, 96 k-points): 23 s on 16 vCPUs (Intel Xeon)."]}}